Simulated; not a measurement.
{"formula": "U2Mo3Si4", "space_group": "P2_1/c", "property": "magnetic ground state among collinear orders", "method": {"name": "r²SCAN", "program": "dft", "known_error": "On compounds of Ce, Yb and the actinides in our tests, it told rightly whether a magnet has a net moment or is an antiferromagnet in 29 of 41, and gave moments to 30 of 43 that have no magnetic order."}, "notes": ["The moments are spins alone, and a site's is that within a sphere whose radius is about 0.4 of its atom's shortest bond.", "A label such as Mo1 counts that element's sites, in the structure's order.", "The values with spin–orbit coupling rest on a further run, with no atom moved and the spins started along c. All the others leave it out.", "The polarisation is averaged over about 0.1 eV.", "A partly filled 5f shell has several states in r²SCAN, and a calculation can end in one that is up to 0.1 eV per atom above the lowest, with another gap and another ranking of the magnetic orders. In our tests, r²SCAN's volumes for metals with moments on uranium ran from 4% too small to 7% too large.", "The moments on uranium are the spins alone, without the orbital moment, which opposes the spin and is usually as large or larger. The real moments on uranium, and their order, may be quite different, and in many such metals they vanish.", "DFT can miss strong correlation in the 5f bands of uranium, so the real states at the Fermi level may be quite different.", "r²SCAN can give a metal moments that are too large, or that the real one lacks, and can choose the wrong order."], "caution": "Some of these results are doubtful; see the notes after them.", "values": {"magnetic_order": "ferromagnetic", "kind_of_order_is_decided_in_this_method": true, "net_moment_μB_per_formula_unit": 4.21, "magnetisation_T": 0.32, "site_moments_μB": {"U": 1.97, "Mo1": -0.36, "Mo2": -0.14}, "spin_polarisation_at_fermi_level_percent": 32, "with_spin_orbit": {"sizes_of_spin_moments_μB": {"U": 1.77, "Mo": {"from": 0.12, "to": 0.33}}, "net_spin_moment_μB_per_formula_unit": 3.86}, "without_it_on_the_same_k_points": {"sizes_of_spin_moments_μB": {"U": 1.96, "Mo": {"from": 0.15, "to": 0.37}}, "net_spin_moment_μB_per_formula_unit": 4.18}, "list_of_orders": [{"order": "parallel spins", "energy_meV_per_magnetic_atom": 0}, {"order": "spins opposed in none of the U–U pairs at 3.36 Å, none at 3.56 Å and all at 5.16 Å", "energy_meV_per_magnetic_atom": 17.3}, {"order": "spins opposed in none of the U–U pairs at 3.36 Å, half at 3.56 Å and half at 5.16 Å", "energy_meV_per_magnetic_atom": 37}, {"order": "spins opposed in none of the U–U pairs at 3.36 Å, half at 3.56 Å and all at 5.16 Å", "energy_meV_per_magnetic_atom": 45}, {"order": "spins opposed in all of the U–U pairs at 3.36 Å, none at 3.56 Å and none at 5.16 Å", "energy_meV_per_magnetic_atom": 61}]}, "structure": {"cell": {"a": 6.901, "b": 6.935, "c": 6.729, "beta": 109.41}, "sites": [["U", "4e", 0.3116, 0.1659, 0.4412], ["Mo", "2a", 0, 0, 0], ["Mo", "4e", 0.2569, 0.6648, 0.2464], ["Si", "4e", 0.0036, 0.6332, 0.8689], ["Si", "4e", 0.4079, 0.5435, 0.6265]], "relaxed_in": "r²SCAN", "starting_structure": "a calculated one from the Materials Project"}, "ground_state": {"method": "r²SCAN", "program": "dft", "energy_above_hull_meV_per_atom": 0}, "notes_on_the_results": {"notes": ["By their coarse meshes of k-points, the list's energies can be several meV off.", "The opposed moments on Mo are too small to count in the order's name, and over 0.5 μB they would make it ferrimagnetic.", "This is the lowest state found from 16 collinear starts. The list's distances and energies, per U, are from rougher runs with fewer k-points, on the structure relaxed from parallel spins. With the two compared states relaxed and with the full k-points, the best other state lies 16.0 meV per U higher. The list leaves out further states, from +48 up."]}}